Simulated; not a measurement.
{"formula": "CuZr2S4", "space_group": "Fd-3m", "property": "electric field gradients and quadrupole couplings", "method": {"name": "r²SCAN", "program": "dft", "known_error": "In our tests on 74 crystals, 83 quadrupole couplings of various elements lay typically 10% from the measured ones, and within 25% four times in five, though small ones can be far off."}, "notes": ["The gradients are for atoms at rest. Vzz is the tensor's principal value of largest size. A coupling is the size of eQVzz/h, for the isotope's tabulated quadrupole moment Q (Stone, IAEA, INDC(NDS)-0833, 2021)."], "caution": "Some of these results are doubtful; see the notes after them.", "values": {"sites": {"Cu": {"Vzz_1e21_V_per_m2": 0.0}, "Zr": {"Vzz_1e21_V_per_m2": 2.01, "asymmetry": 0.0, "isotope": "91Zr", "quadrupole_coupling_size_MHz": 8.55, "highest_NQR_line_MHz": 2.57}, "S": {"Vzz_1e21_V_per_m2": 2.71, "asymmetry": 0.0, "Vzz_axis": "along ⟨111⟩ (towards a neighbouring Cu)", "isotope": "33S", "quadrupole_coupling_size_MHz": 4.55, "highest_NQR_line_MHz": 2.27}}}, "structure": {"origin_choice": 2, "cell": {"a": 10.403}, "sites": [["Cu", "8a", 0.125, 0.125, 0.125], ["Zr", "16d", 0.5, 0.5, 0.5], ["S", "32e", 0.2514, 0.2514, 0.2514]], "relaxed_in": "r²SCAN", "starting_structure": "a calculated one from the Materials Project"}, "ground_state": {"method": "r²SCAN", "program": "dft", "energy_above_hull_meV_per_atom": 0, "magnetic_order": "none"}, "notes_on_the_results": {"notes": ["By Löwdin's projections, S's p orbital along the axis of Vzz holds 1.58 electrons, and the two across it 1.59 each on average. These counts move charge from anions to cations, so they compare only between sites with like neighbours, and to about 0.03 electron. So small an imbalance says little about the gradient.", "At Zr, a coarser mesh of k-points may change the gradient by up to a quarter, or by 0.04 × 10²¹ V/m² where it is small."]}, "run_times": {"this_property": ["r²SCAN single point with electric field gradients, 2 runs (14 atoms): 7 s (7×7×7 k-mesh) and 10 s (9×9×9 k-mesh) on 4 vCPUs (AMD EPYC).", "r²SCAN single point (14 atoms, 7×7×7 k-mesh): 20 s on 4 vCPUs (AMD EPYC).", "Together these used 2.5 vCPU-minutes."]}}